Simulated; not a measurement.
{"formula": "CdSnP2", "space_group": "I-42d", "property": "the electronic and static permittivities, Born charges and optical vibrations at Γ", "method": {"name": "the dielectric response, starting from the crystal as relaxed in revPBE", "program": "our DFT code", "as_run": ["Our DFT code calculated the response to a field and the vibrations at Γ by perturbation theory in revPBE, for the relaxed crystal. The k-mesh may be coarse for the vibrations. It wasn't refined further, since a small error in their forces would change the static permittivity by under 4%."], "in_general": "Perturbation theory gives the electronic permittivity and, except in most magnets, the Born charges. Where it can't take the ground state's functional, another stands in. Harmonic vibrations give the ions' part. Against measurements, r²SCAN's electronic permittivity was typically 5% off (HSE06's 2%), at worst 31% high or 66% low, and the top frequency 3%. Across 120 crystals, r²SCAN's static permittivity was typically 4% off below 20, and 21% above. Our DFT code gives the electrons' response and force constants. A repeat uses VASP. Our own scripts take slopes where runs give only forces or Berry phases, impose symmetry and sum rules, find the modes, and apply Gonze and Lee's formulas.", "caveats": ["In our tests r²SCAN's ε∞ was 7% above measurement in GaAs, but 29% in Cu₂O, whose band edge has d states."]}, "notes": ["Our DFT code calculated the response to a field and the vibrations at Γ by perturbation theory in revPBE, for the relaxed crystal. The k-mesh may be coarse for the vibrations. It wasn't refined further, since a small error in their forces would change the static permittivity by under 4%."], "caution": "Some of these results are doubtful; see the notes after them.", "structure": {"cell": {"a": 6.027, "c": 11.798}, "sites": [["Cd", "4a", 0, 0, 0], ["Sn", "4b", 0, 0, 0.5], ["P", "8d", 0.2575, 0.25, 0.125]], "relaxed_in": "revPBE", "starting_structure": "a calculated one from the Materials Project"}, "values": {"electronic_permittivity": null, "static_permittivity": null, "refractive_index": null, "birefringence": null, "lowest_optical_vibration_at_Γ_in_cm⁻¹": null, "highest_vibration_at_Γ_without_the_longitudinal_shift_in_cm⁻¹": null, "highest_vibration_at_Γ_with_the_longitudinal_shift_in_cm⁻¹": null}, "notes_on_the_results": {"notes": ["This tool's values are printed only as calculated, and are too unsure to count as results. In revPBE the least direct gap is only 0.24 eV, which is under the limit that we set for relying on the response to a field. The response to a field didn't converge with the k-points. Our DFT code puts the error of ε∞ at 9.1.", "Electronic permittivity ε∞, with the ions held: 13.15 in the plane of a and b and 14.12 along c, with a mean of 13.47. Well below the gap and above the vibrations, the mean gives a refractive index of 3.671, and the birefringence is 0.132, with the higher index for a field along c. In revPBE, whose gaps are usually too narrow, the least direct gap is only 0.24 eV, so the index and the figures that follow from it may be too large. In our tests r²SCAN's ε∞ was 7% above measurement in GaAs, but 29% in Cu₂O, whose band edge has d states.", "Born charges in e, as means over directions: Cd +2.21, Sn +2.66, P −2.44.", "Static permittivity, with the ions free and the cell held: 16.4 in the plane of a and b and 17.2 along c, with a mean of 16.7. Of the 3.23 that the ions add to the mean, 0.98 comes from the vibration at 285 cm⁻¹ (kinetic energy 79% P and 18% Sn), 0.87 from that at 257 cm⁻¹ (82% P and 11% Cd) and 0.69 from that at 256 cm⁻¹ (87% P and 12% Cd). The lowest vibration that adds 0.1 or more is at 136 cm⁻¹ (52% Sn and 45% Cd), and adds 0.22. The polar vibrations' mean frequency, weighted by what each adds and taken over inverse squares, is 247 cm⁻¹. That leaves out those under 136 cm⁻¹, which together add only 0.09.", "Optical vibrations at Γ, without the longitudinal shift, in cm⁻¹: 58* (×2), 70*, 73, 89* (×2), 136* (×2), 163, 256* (×2), 257*, 264, 274, 285* (×2), 300, 308* (×2), 310, 320*. Those marked * are infrared-active. The lowest one's kinetic energy is 75% Cd, 14% Sn and 12% P, and the highest one's 88% P and 11% Sn. With the field that a long polar wave brings, the highest frequency in any direction is 328 cm⁻¹."], "on_the_method": {"caveats": ["This tool's values are printed only as calculated, and are too unsure to count as results.", "In revPBE, whose gaps are usually too narrow, the least direct gap is only 0.24 eV, so the index and the figures that follow from it may be too large."]}}, "run_times": {"this_calculation": ["Our DFT code, revPBE DFPT Γ-point phonons, permittivity and Born charges with their ground state (8 atoms, 200 k-points, 6,240-point non-uniform k-mesh for the field's response in a reduced basis): 11 min on 32 vCPUs (AMD EPYC).", "Our DFT code, revPBE DFPT permittivity and Born charges with their ground state (8 atoms, 800 k-points, 13,600-point non-uniform k-mesh for the field's response in a reduced basis): 41 min on 32 vCPUs (AMD EPYC).", "Together these used 28 vCPU-hours."]}}